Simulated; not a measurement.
{"fragment": "Al(N(CH3)2)3", "formula": "AlC6H18N3", "covered_by": "Cl*, 8 in the cell, or 5.0 a nm²", "face": "RuAl(100)", "about": "Part of a network of reactions for the thermal atomic layer deposition of RuAl on itself. The slab was cut from the crystal at rev-vdW-DF2's lattice (a = 2.993 Å), and is 8.8 Å thick, with its lowest 57% of atoms held and Al outermost. In rev-vdW-DF2 it had the lowest surface energy of 8 endings of 5 low-index faces that aren't polar, each in its smallest cell, at chemical potentials midway between those of the film's equilibria with its two neighbouring solids. In rev-vdW-DF2's tests of this slab with Cl, CO and an adatom, a finer k-mesh than the energies' moved an energy of adsorption by up to 0.02 eV (0.9%), a wider cell (where the site was the same) by 0.02 eV (0.9%), and more held layers by 0.02 eV (1.2%), where the percentages are of those energies' mean size.", "method": "Plane-wave PAW DFT in our DFT code. rev-vdW-DF2 made the structures and vibrations, from starts that learned potentials proposed, and r²SCAN+rVV10, optB88-vdW and RPBE are single points on those structures. optB88-vdW is close kin to rev-vdW-DF2, so their agreement shows little. RPBE has no dispersion, so it binds large fragments too weakly, to the slab and to each other. A star marks what is adsorbed. Energies are electronic, with no zero-point energy unless they say so. PET-MAD ran with D3 dispersion. The slab is Al72Ru54, with its lowest 72 atoms held, in a cell of 1.61 nm² by 27.5 Å, with a dipole correction. Its k-mesh is 2×2 shifted for structures and 3×3 for energies, which are extrapolated from a Gaussian smearing of 0.2 eV. Each energy had a search for lower electronic states. rev-vdW-DF2's also tested for a magnet, and the other methods have spin only where it found one. In a bond or a structure the slab's atoms are marked (s) and the layer's (l), and z is from the slab's highest atom under the layer alone. Atoms count as bonded within 1.22 times the sum of their covalent radii plus 0.1 Å, and hollows of different stacking aren't told apart. Wavenumbers are with the slab held still, so by the reduced mass the stretch of a bond to one of its atoms is too low, by up to about half where that atom is much the lighter. The layer is held still too, so the stretch of a heavy atom's bond to one of its light atoms can be several times too low. The layer's copies are spectators, and whatever the equation names is added to them. Every structure has that same count, which stay whole on the slab but are arranged anew, and its energy is taken against the layer alone, as its own search arranged it, which needn't be the lowest way. What is added can squeeze the spectators into the rest of a small cell, which can cost more than on a wide face at this coverage. Only a metal atom that is added, bare or in a complex, may bond to spectators, and not if one of its ligands is their like. Any other bond to one counts as another species, and so as another step. Whether such a layer would form, or last at a process's temperature, isn't tested here.", "the_layer_alone_in_rev-vdW-DF2": {"copies_by_their_bonds": {"Cl to 2 Al": 5, "Cl to 1 Al": 3}}, "known_errors": ["Against 9 binding energies of H, O and small molecules on Ru, Rh and Ir, derived from measurements, the mean absolute error was 0.33 eV (29% of the mean size) in rev-vdW-DF2, 0.49 (43%) in r²SCAN+rVV10, 0.33 (29%) in optB88-vdW and 0.29 (25%) in RPBE. In rev-vdW-DF2, all of them were too strong. RPBE's error is mostly that of NH₃ and two alkanes, which it binds too weakly or not at all. In rev-vdW-DF2, 7 differences between them of over 0.2 eV (0.61 on average) were 25% off, and 100% had the right sign. So rev-vdW-DF2 missed our pass mark (0.2 eV and 25%, with differences under 50% off and 85% right in sign). Trends between faces are barely tested. No measured case had a halogen, a precursor or a large ligand, or was on Mo or a compound.", "In all 26 whole reactions that were checked against tabulated enthalpies (of metal halides, carbonyls and RuO₄), all four methods put the way from the gaseous precursor to the film too far uphill, by a mean 1.6 to 1.9 eV a molecule (47% to 57% of the mean size). Their spread doesn't show this error, and how it's shared among the steps is unknown.", "That check is of clean faces. Among spectators only two values were checked, water's binding among O on Ru and CO's barrier to burning among O on Rh (with 0.44 of a layer, against the measured 0.5), and the mean absolute error was 0.18 eV (20% of the mean size) in rev-vdW-DF2, 0.33 (37%) in r²SCAN+rVV10, 0.18 (21%) in optB88-vdW and 0.27 (30%) in RPBE. These are too few for a pass.", "A lower arrangement may exist. A fragment that is no step's reactant has seldom had such a start.", "Of 161 random states and tops on covered faces, a search twice as long from another seed found one lower by over 0.1 eV for 29 (18%), by 1.12 eV at most, and only a higher one for 25. It found one for 1 of the 2 that had none.", "In 14 random cases with no spin in the narrower cells, VASP's r²SCAN+rVV10 gave the saddles' heights over their two ends within 0.008 eV of this program's on average (1.0% of their mean size), and 0.04 eV at worst."], "search": "The learned potential PET-MAD relaxed 56 starts, and then 48 changes to the lowest. The starts brought the free molecule down onto the layer or into a hole in it, or took its poses from the clean face, so a lower form may lie behind a barrier. Another learned potential relaxed the lowest again. DFT relaxed 4 of the proposed structures.", "reaction": "Al(N(CH3)2)3(g) → Al(N(CH3)2)3*", "its_energy_eV": {"covered": {"rev-vdW-DF2": -3.42, "r²SCAN+rVV10": -3.81, "optB88-vdW": -3.64, "RPBE": -1.11, "range": "2.70 eV, 90% of their mean size (0.39 eV without RPBE)", "signs": "agree"}, "clean": {"rev-vdW-DF2": -2.96, "r²SCAN+rVV10": -3.12, "optB88-vdW": -3.05, "RPBE": -1.15}}, "rise_from_the_clean_face_eV": {"rev-vdW-DF2": -0.46, "r²SCAN+rVV10": -0.69, "optB88-vdW": -0.58, "RPBE": 0.04, "range": "0.73 eV, 165% of their mean size (0.23 eV without RPBE)", "signs": "differ, but only by RPBE's"}, "in_rev-vdW-DF2": {"bonded": "N to 1 Al (×2); Al to a spectator's Cl", "bonded_on_the_clean_face": "Al to 4 Al and 1 Ru; N to 1 Al (×2)", "bonds_to_the_slab_Å": {"N6–Al(s)": [2.05], "N15–Al(s)": [2.04]}, "own_bonds_Å": {"Al1–N6": 1.96, "C2–N6": 1.5, "N6–C7": 1.5, "Al1–N15": 1.93, "C11–N15": 1.49, "N15–C16": 1.5, "Al1–N24": 1.8, "C20–N24": 1.46, "N24–C25": 1.46}, "bader_charge_e": -0.11, "bader_charges_e": {"Al1": 2.42, "C2": 0.26, "N6": -1.48, "C7": 0.26, "C11": 0.24, "N15": -1.5, "C16": 0.23, "C20": 0.35, "N24": -1.41, "C25": 0.35}, "work_function_eV": {"the_layer_alone": 5.51, "with_it": 4.79}, "to_the_nearest_spectators_Å": ["Al1–Cl(l) 2.24", "H19–Cl(l) 2.51", "H3–Cl(l) 2.66"], "structure_Å": "Al1 0.00 0.00 2.79; C2 0.58 -2.77 2.72; H3 -0.47 -3.00 2.54; H4 1.19 -3.62 2.36; H5 0.74 -2.68 3.81; N6 0.99 -1.51 2.03; C7 2.40 -1.25 2.47; H8 2.42 -1.12 3.57; H9 2.80 -0.32 2.02; H10 3.06 -2.08 2.20; C11 -2.58 -0.97 2.32; H12 -3.59 -0.87 1.88; H13 -2.74 -0.98 3.41; H14 -2.14 -1.93 2.02; N15 -1.71 0.17 1.93; C16 -2.36 1.40 2.48; H17 -2.43 1.34 3.58; H18 -3.40 1.50 2.10; H19 -1.78 2.30 2.23; C20 0.56 0.98 5.45; H21 1.10 1.74 4.87; H22 -0.21 1.50 6.05; H23 1.27 0.52 6.16; N24 -0.04 -0.03 4.58; C25 -0.75 -1.02 5.38; H26 -1.57 -0.55 5.97; H27 -1.20 -1.81 4.76; H28 -0.08 -1.51 6.11; Al(s) 0.80 -1.74 -0.01; Al(s) -1.45 0.31 -0.09; Cl(l) 1.03 1.90 2.21; Cl(l) -1.16 4.73 2.06; Cl(l) -2.31 -4.77 1.79"}, "notes": ["Al(N(CH3)2)3* is bound differently on the clean face (Al to 4 Al and 1 Ru; N to 1 Al (×2)), so the two faces' values are of unlike states."], "run_times": ["a search for a fragment's layers with the learned potential PET-MAD (152 atoms): 3,905 s on 16 vCPUs (Intel Xeon).", "anneals by molecular dynamics, and relaxations with a learned potential, and not DFT (134 atoms): 100 s on one shared H100.", "relaxations with a learned potential, and not DFT, 2 runs (134 to 162 atoms): 2 s each on one shared H100.", "rev-vdW-DF2 relaxation of a slab in our DFT code, 8 runs (134 to 162 atoms): 70 to 1,430 s each on 16 vCPUs (AMD EPYC, Intel Xeon).", "rev-vdW-DF2 single point on a slab in our DFT code, with a search for lower electronic states, 7 runs (134 to 162 atoms): 41 to 1,820 s each on 16 vCPUs (AMD EPYC, Intel Xeon).", "a search for a fragment's poses with the learned potential PET-MAD (154 atoms): 1,726 s on 16 vCPUs (AMD EPYC).", "a search for a fragment's poses among spectators with the learned potential PET-MAD (162 atoms): 1,602 s on 16 vCPUs (Intel Xeon).", "r²SCAN+rVV10 single point on a slab in our DFT code, with a search for lower electronic states, 4 runs (134 to 162 atoms): 242 to 329 s each on 16 vCPUs (AMD EPYC).", "optB88-vdW single point on a slab in our DFT code, with a search for lower electronic states, 4 runs (134 to 162 atoms): 111 to 187 s each on 16 vCPUs (AMD EPYC, Intel Xeon).", "RPBE single point on a slab in our DFT code, with a search for lower electronic states, 4 runs (134 to 162 atoms): 71 to 260 s each on 16 vCPUs (AMD EPYC, Intel Xeon).", "rev-vdW-DF2 force constants of an adsorbate by finite differences in our DFT code, 5 runs (162 atoms): 878 to 2,684 s each on 16 vCPUs (AMD EPYC, Intel Xeon).", "rev-vdW-DF2 relaxation with a molecule's height held in our DFT code, with the learned potential PET-MAD choosing the steps, 2 runs (162 atoms): 500 to 581 s each on 16 vCPUs (AMD EPYC, Intel Xeon)."]}